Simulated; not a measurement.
{"material": "amorphous SiO₂/largely crystalline HfO₂ with an oxide layer of 75% Ge and 25% Ba", "family": "dipole layers between amorphous silica and largely crystalline hafnia", "design": {"dopant": "Ba", "codopant": "Ge", "share": 75}, "added_cations_1e14_per_cm2": {"Ba": 1.81, "Ge": 5.44}, "method": "Learned potentials made this structure. NEP89 quenched the two films, and PET-MAD relaxed them, and then, with every mass set to 25 u, melted the middle of the stack at 5000 K, held it at 3200 K for 4.5 ps, cooled it to 1400 K in 9 ps and then to 100 K, and relaxed it. r²SCAN at 500 eV (PAW, Γ point, dipole correction) then relaxed it for up to 12 steps, towards 0.12 eV/Å. Atoms tagged 0 stayed where the potentials put them, and those tagged 2 moved as one body. The undoped stacks' and crystalline oxides' values were calculated beforehand in the DFT code, with the same PAW files. A threshold shift is the vacuum step of a blank, which is the same stack with a layer of HfO₂, less this stack's.", "check_against_measurements": "This method missed its check: for six elements, differences between mean shifts were 0.32 V off, where 0.25 was allowed and predicting no change gives 0.44. That supports a large change's direction, and not its size. The other quantities are unchecked. No measured shift was compared for Ba. No measured shift was compared for Ge.", "limits": "There is no silicon channel, gate metal or fixed charge, and the layer was put at the interface by hand. The potentials have no explicit long-range electrostatics. PET-MAD's energies favour large dipoles more than r²SCAN's do, so it probably exaggerates differences between layers. The slab's free faces can set its gap. The melt's height is fixed by an assumed volume for each oxide, which the added thickness mostly repeats.", "note": "This is one small glass. Its step scatters from glass to glass by 0.6 to 1.2 V, depending on the layer, so only the mean of many is a prediction. A state's shares are as the DFT code divides it among the atoms, and another division would give other shares.", "zero_of_the_shifts": "The blank only adds HfO₂ to HfO₂, which should shift nothing, yet its vacuum step lies 0.26 ± 0.05 V from that of the stack with no layer, for an unknown cause. So the zero of these shifts is unsure by about that much, and those from the blank were mostly more negative than the measured ones.", "threshold_shift_of_all_cells_V": {"mean": -0.513, "standard_error": 0.077, "cells": 126, "mean_from_the_stack_with_no_layer": -0.243}, "r2SCAN": {"vacuum_step_hafnia_less_silica_eV": -0.799, "slab_gap_eV": 3.821, "highest_filled_state_shares": {"O": 0.95, "Si": 0.0, "Hf": 0.05, "Ge": 0.0, "Ba": 0.0}, "lowest_empty_state_shares": {"O": 0.58, "Si": 0.04, "Hf": 0.03, "Ge": 0.33, "Ba": 0.02}, "threshold_shift_V": -0.745, "largest_force_left_eV_per_angstrom": 0.679, "dopants": {"Ba": {"effective_coordination_number": 7.37, "oxygen_bond_angstrom": 2.768, "share_of_its_oxygens_on_Si": 0.35, "share_of_its_oxygens_on_Hf": 0.59}, "Ge": {"effective_coordination_number": 4.29, "oxygen_bond_angstrom": 1.784, "share_of_its_oxygens_on_Si": 0.41, "share_of_its_oxygens_on_Hf": 0.5}}, "Si_O_Si_bridges": 43, "oxygens_on_one_Si": 10, "O_O_bonds": 0}, "structure_from_the_learned_potentials": {"cell_angstrom": [10.5, 10.5, 29.0], "elements": "O Si Si Si O O O Si O O O O O O O Si O O Si Si O O Si O O Si O O Si O Si O Si O Si O O O Si O O O O O Si Si O O O Si O O O O Si O O Si O O O O O Si O Si O Si Si Si O O O O O Hf O Hf O O Hf Hf Hf Hf Hf O O O Hf O O O O Hf O Hf O O O O O O O O O O O O O Hf O Hf Hf O Hf Hf O O O O Hf Hf O O O Hf O O Hf O Hf Hf Hf O O O Hf O O O O Hf O O Ge O O O O O Ge O Ba O Ge O O Ge O O O Ba Ge O Ge O", "tags": "1110101001101010110001001000111010000111111011110110101010000101001110101111211111112121212222212212122212221221222111112111222111222211221221211111111111111111111111", "positions_angstrom": [[0.107, 0.095, 12.199], [5.91, 9.524, 10.121], [0.989, 10.044, 10.96], [6.634, 8.382, 7.354], [6.292, 2.542, 9.836], [3.826, 2.789, 8.669], [7.03, 9.448, 11.34], [9.465, 2.589, 8.122], [0.504, 2.255, 7.658], [9.23, 8.392, 12.698], [0.208, 8.876, 10.166], [0.215, 10.23, 7.616], [4.75, 8.518, 10.687], [9.564, 5.928, 5.935], [5.058, 0.376, 9.778], [0.152, 10.073, 5.98], [0.113, 3.875, 11.45], [3.522, 4.467, 12.807], [8.408, 1.641, 5.685], [4.251, 2.934, 7.129], [5.741, 6.997, 7.356], [2.397, 9.445, 11.526], [5.97, 5.375, 7.277], [7.142, 5.053, 6.213], [8.142, 4.311, 10.638], [5.689, 0.572, 5.947], [8.088, 7.968, 6.811], [10.138, 7.206, 8.245], [9.226, 3.161, 11.009], [9.248, 5.37, 13.039], [6.628, 4.1, 10.13], [8.391, 1.663, 7.32], [2.902, 5.877, 13.266], [6.766, 9.087, 8.796], [2.854, 0.858, 5.993], [1.548, 0.157, 5.321], [4.211, 0.313, 5.277], [1.294, 0.711, 9.849], [9.994, 7.476, 9.845], [6.469, 4.909, 14.257], [1.084, 1.086, 16.384], [0.01, 2.332, 14.181], [1.277, 5.686, 13.103], [4.683, 4.481, 6.83], [7.908, 8.141, 11.785], [3.75, 8.686, 11.959], [5.617, 4.549, 11.315], [9.382, 2.258, 9.693], [3.076, 2.492, 6.068], [6.332, 3.334, 14.667], [0.214, 6.351, 10.778], [6.43, 4.784, 8.713], [8.447, 7.463, 10.401], [9.149, 4.119, 7.725], [4.692, 3.534, 12.21], [2.651, 0.53, 7.603], [3.41, 7.18, 12.478], [9.586, 7.378, 6.712], [9.504, 0.503, 5.287], [8.792, 3.213, 5.286], [6.974, 1.133, 5.096], [4.074, 2.393, 11.227], [6.045, 9.573, 6.441], [4.761, 1.975, 9.81], [5.433, 1.809, 6.984], [8.686, 4.574, 6.232], [5.534, 2.743, 13.357], [8.921, 1.954, 13.766], [0.06, 5.386, 12.055], [1.196, 0.878, 8.237], [7.916, 2.799, 14.719], [10.424, 8.464, 5.814], [8.373, 5.15, 20.01], [6.55, 5.814, 18.458], [9.566, 8.935, 15.383], [8.41, 6.692, 18.654], [10.149, 1.295, 22.088], [3.076, 3.841, 19.642], [4.761, 10.355, 19.234], [5.245, 7.884, 20.096], [5.221, 1.587, 17.524], [10.125, 4.047, 19.796], [10.144, 9.32, 19.829], [6.598, 9.446, 19.59], [6.649, 5.074, 23.477], [8.546, 7.88, 20.256], [4.9, 9.026, 23.841], [4.901, 2.813, 20.241], [4.9, 7.658, 22.371], [3.271, 2.16, 18.195], [3.144, 3.823, 21.891], [6.649, 6.542, 22.082], [10.152, 3.823, 21.894], [10.148, 5.072, 23.48], [3.147, 1.294, 22.086], [8.434, 1.479, 18.641], [4.896, 3.776, 23.842], [1.401, 9.022, 23.843], [7.166, 8.261, 18.118], [10.148, 6.542, 22.087], [6.787, 2.801, 18.311], [1.401, 3.776, 23.854], [1.398, 0.965, 23.903], [8.399, 0.969, 23.902], [1.39, 2.64, 20.129], [8.395, 6.22, 23.9], [6.656, 3.821, 21.894], [4.9, 0.967, 23.895], [4.624, 5.236, 19.722], [4.899, 2.408, 22.37], [6.656, 9.071, 21.888], [1.37, 1.322, 18.465], [1.398, 7.657, 22.368], [1.398, 6.219, 23.901], [8.399, 7.659, 22.369], [1.392, 6.491, 18.708], [8.627, 0.395, 14.047], [1.279, 7.954, 20.24], [4.799, 7.055, 16.879], [1.32, 5.164, 20.211], [10.149, 10.319, 23.474], [3.062, 9.305, 19.687], [1.364, 0.033, 20.093], [2.194, 9.851, 17.908], [3.15, 6.543, 22.086], [6.651, 10.322, 23.473], [10.151, 9.072, 21.887], [8.36, 10.481, 20.011], [6.498, 4.131, 19.802], [10.059, 0.062, 18.093], [1.398, 2.41, 22.377], [8.401, 2.412, 22.375], [3.148, 10.319, 23.473], [8.404, 3.777, 23.852], [8.453, 2.652, 20.274], [6.886, 0.36, 17.857], [3.148, 5.071, 23.478], [6.652, 1.293, 22.083], [2.492, 4.93, 17.999], [4.9, 6.219, 23.904], [8.402, 9.026, 23.844], [0.583, 9.278, 16.665], [3.148, 9.071, 21.886], [3.237, 7.47, 18.773], [3.252, 7.276, 16.082], [8.438, 6.383, 15.487], [3.155, 6.01, 14.858], [8.646, 2.298, 12.229], [4.506, 9.567, 13.147], [10.086, 5.477, 18.184], [9.878, 9.665, 13.687], [0.994, 9.945, 14.447], [7.006, 8.902, 15.711], [10.133, 2.65, 18.239], [3.889, 10.29, 14.64], [5.568, 2.908, 16.005], [1.553, 7.287, 16.627], [1.276, 1.182, 14.68], [3.104, 8.869, 15.337], [10.201, 8.037, 18.172], [2.947, 1.25, 14.19], [0.165, 4.913, 15.7], [7.817, 5.987, 13.936], [7.053, 7.171, 12.82], [4.931, 6.696, 18.716], [5.001, 0.26, 15.883]]}, "structure_after_r2SCAN": {"cell_angstrom": [10.5, 10.5, 29.0], "elements": "O Si Si Si O O O Si O O O O O O O Si O O Si Si O O Si O O Si O O Si O Si O Si O Si O O O Si O O O O O Si Si O O O Si O O O O Si O O Si O O O O O Si O Si O Si Si Si O O O O O Hf O Hf O O Hf Hf Hf Hf Hf O O O Hf O O O O Hf O Hf O O O O O O O O O O O O O Hf O Hf Hf O Hf Hf O O O O Hf Hf O O O Hf O O Hf O Hf Hf Hf O O O Hf O O O O Hf O O Ge O O O O O Ge O Ba O Ge O O Ge O O O Ba Ge O Ge O", "tags": "1110101001101010110001001000111010000111111011110110101010000101001110101111211111112121212222212212122212221221222111112111222111222211221221211111111111111111111111", "positions_angstrom": [[0.301, 0.216, 12.202], [5.905, 9.566, 10.084], [1.02, 10.069, 10.902], [6.634, 8.382, 7.354], [6.279, 2.58, 9.885], [3.826, 2.789, 8.669], [6.998, 9.542, 11.311], [9.465, 2.589, 8.122], [0.504, 2.255, 7.658], [9.321, 8.649, 12.42], [0.129, 8.985, 10.095], [0.215, 10.23, 7.616], [4.772, 8.52, 10.588], [9.564, 5.928, 5.935], [5.048, 0.406, 9.738], [0.152, 10.073, 5.98], [0.022, 4.0, 11.44], [3.433, 4.453, 12.769], [8.408, 1.641, 5.685], [4.251, 2.934, 7.129], [5.741, 6.997, 7.356], [2.395, 9.372, 11.396], [5.97, 5.375, 7.277], [7.142, 5.053, 6.213], [8.089, 4.413, 10.629], [5.689, 0.572, 5.947], [8.088, 7.968, 6.811], [10.138, 7.206, 8.245], [9.164, 3.257, 10.986], [9.258, 5.545, 13.126], [6.579, 4.153, 10.149], [8.391, 1.663, 7.32], [2.905, 5.919, 13.16], [6.766, 9.087, 8.796], [2.854, 0.858, 5.993], [1.548, 0.157, 5.321], [4.211, 0.313, 5.277], [1.327, 0.762, 9.835], [9.943, 7.55, 9.834], [6.537, 5.077, 14.248], [1.607, 2.416, 16.029], [-0.098, 2.6, 13.946], [1.281, 5.771, 13.051], [4.683, 4.481, 6.83], [7.93, 8.267, 11.747], [3.763, 8.664, 11.848], [5.513, 4.639, 11.255], [9.362, 2.314, 9.698], [3.076, 2.492, 6.068], [6.298, 3.504, 14.606], [0.169, 6.474, 10.806], [6.43, 4.784, 8.713], [8.38, 7.504, 10.359], [9.149, 4.119, 7.725], [4.64, 3.584, 12.16], [2.651, 0.53, 7.603], [3.451, 7.136, 12.279], [9.586, 7.378, 6.712], [9.504, 0.503, 5.287], [8.792, 3.213, 5.286], [6.974, 1.133, 5.096], [4.043, 2.413, 11.209], [6.045, 9.573, 6.441], [4.755, 1.998, 9.816], [5.433, 1.809, 6.984], [8.686, 4.574, 6.232], [5.585, 2.891, 13.265], [8.847, 2.111, 13.696], [0.012, 5.498, 12.076], [1.196, 0.878, 8.237], [7.836, 2.868, 14.713], [10.424, 8.464, 5.814], [8.394, 5.416, 19.472], [6.528, 6.073, 18.023], [9.703, 8.786, 14.976], [8.418, 6.892, 18.004], [10.191, 1.563, 21.626], [3.109, 4.076, 19.231], [4.792, 10.606, 18.881], [5.254, 8.143, 19.643], [5.209, 1.848, 17.41], [10.141, 4.3, 19.37], [10.132, 9.59, 19.386], [6.699, 9.658, 19.182], [6.691, 5.342, 23.014], [8.522, 8.167, 19.776], [4.942, 9.294, 23.379], [5.001, 3.016, 19.704], [4.942, 7.926, 21.908], [3.291, 2.374, 17.982], [3.186, 4.092, 21.428], [6.691, 6.81, 21.62], [10.194, 4.091, 21.431], [10.19, 5.34, 23.017], [3.189, 1.562, 21.623], [8.473, 1.755, 18.178], [4.938, 4.045, 23.379], [1.443, 9.291, 23.38], [7.216, 8.534, 17.667], [10.19, 6.81, 21.624], [6.89, 3.079, 17.894], [1.443, 4.044, 23.391], [1.44, 1.233, 23.441], [8.441, 1.237, 23.44], [1.364, 2.899, 19.686], [8.437, 6.489, 23.438], [6.698, 4.089, 21.431], [4.942, 1.235, 23.433], [4.622, 5.5, 19.303], [4.941, 2.676, 21.907], [6.698, 9.339, 21.425], [1.362, 1.646, 17.985], [1.44, 7.925, 21.906], [1.44, 6.487, 23.438], [8.441, 7.928, 21.906], [1.413, 6.72, 18.399], [8.639, 0.53, 13.965], [1.365, 8.239, 19.807], [4.903, 7.391, 16.458], [1.381, 5.401, 19.858], [10.191, 10.588, 23.011], [3.048, 9.614, 19.217], [1.382, 0.281, 19.613], [2.204, 10.204, 17.37], [3.192, 6.811, 21.624], [6.693, 10.591, 23.01], [10.193, 9.34, 21.424], [8.449, 10.77, 19.556], [6.549, 4.432, 19.344], [10.136, 0.336, 17.506], [1.44, 2.678, 21.915], [8.443, 2.68, 21.913], [3.19, 10.587, 23.01], [8.446, 4.045, 23.39], [8.519, 2.911, 19.831], [6.893, 0.603, 17.509], [3.19, 5.34, 23.015], [6.694, 1.562, 21.62], [2.527, 5.153, 17.613], [4.942, 6.488, 23.441], [8.444, 9.294, 23.381], [0.678, 9.261, 16.318], [3.19, 9.339, 21.423], [3.251, 7.776, 18.202], [3.262, 7.481, 15.849], [8.373, 6.579, 15.66], [3.244, 6.13, 14.71], [8.504, 2.39, 12.158], [4.48, 9.564, 13.033], [10.201, 5.718, 17.819], [9.925, 9.858, 13.552], [0.731, 10.613, 14.702], [6.942, 9.272, 15.352], [10.122, 2.946, 17.781], [3.757, 10.432, 14.422], [5.386, 3.122, 15.851], [1.541, 7.345, 16.303], [1.359, 1.712, 14.485], [2.804, 9.014, 15.004], [10.232, 8.244, 17.822], [2.892, 1.322, 13.726], [0.565, 4.75, 15.636], [7.868, 6.176, 14.061], [7.165, 7.395, 12.929], [4.958, 6.963, 18.288], [4.843, 0.4, 15.674]]}, "run_times": ["melt and quench of 2 cells with the learned potential PET-MAD, 64 runs (166 atoms): 2,185 to 6,612 s each on 4 vCPUs (AMD EPYC, Intel Xeon).", "r²SCAN relaxation, 128 runs (166 atoms): 106 to 1,053 s each on 16 vCPUs (AMD EPYC, Intel Xeon).", "HSE06 single point, 4 runs (166 atoms): 388 to 528 s each on 16 vCPUs (AMD EPYC)."]}